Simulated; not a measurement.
{"property": "binding of a point defect to a dislocation", "host": "AlAs", "host_structure": "zinc-blende", "dislocation": "perfect 60° dislocation", "burgers_vector": "1/2⟨110⟩, 4.02 Å long", "line": "⟨110⟩", "glide_plane": "{111}", "core": "As core", "form": "glide set, with a 5/7 ring and a single period (rings as seen along the line)", "defect": "Si in place of Al", "series": ["Substitutes for Al, and its vacancy, at the perfect 60° dislocation (As core) in AlAs, by defect", "Si in place of Al at the dislocations of AlAs, by dislocation"], "definition": "The defect's energy in the perfect crystal less that at its best place found at the core, each over the same cell without it, so that a positive value means attraction. The defect is defined by the atoms added and removed, and may take any shape. The main value has the Fermi level at the middle of each method's own gap, and on each side the charge that HSE06 makes stable there, among those found. The cores' own bands keep their filling.", "cell": "A periodic cell of 576 atoms, 16.1 Å long along the line, has two straight dislocations of opposite sign. Each lies 20 Å from the nearest other, and the cell was strained to cancel its mean stress, except along the line. They were begun undissociated, and the cell is too small for widely split partials. The two cores are chemically unlike, and can carry opposite charges, which shifts each one's electrostatic potential. One dislocation takes the defect.", "method": "Plane-wave PAW DFT in our DFT code, at 0 K, with no vibrations or spin–orbit coupling. Every run has a cutoff of 330 eV (the middle of its fade, and below the program's default for many elements), with our DFT code's larger frozen core for As, and Gaussian smearing of 0.01 eV. r²SCAN relaxed the structures, at its own lattice. The values in HSE06 and a dielectric-dependent r²SCAN hybrid (12.1% exact exchange, which is 1/ε∞ in r²SCAN) are single points on those. Each supercell's energy follows our DFT code's search for lower electronic states, magnetic ones included. The reference is a perfect supercell of 576 atoms with the same length along the line. Forces are under 0.02 eV/Å, at the k-point (¼, ¼, ¼). Charged cells have Kumagai and Oba's correction, with r²SCAN's static permittivity (a mean of 10.3), and the two cells are aligned by the potential at the atoms farthest from the cores. A charge counts only where our own test finds its carriers bound to the defect, and not spread through the cell or along a core. A carrier that only a hybrid's own relaxation would trap is missed.", "search": "At the core the learned potential PET-MAD made 55 relaxations, from unlike sites and from random leaps. At each charge of the main search another learned potential relaxed 35 starts. DFT relaxed 24 structures: the lowest of those and some sites picked for their strain or bonding, and at other charges its own lowest and some with a bond opened. The perfect crystal was searched likewise, with 10 in DFT.", "known_errors": "This kind of calculation missed its small check against measurements. In Si, r²SCAN binds neutral O 44% and neutral B 90% more strongly than measured, and neutral Au 53% more weakly, though measurements average over sites. A weaker check of sites, mostly against images of nitride alloys, passed with 9 of 10: in eight cases in GaN, AlN and diamond (four from one experiment) r²SCAN puts the solute on the observed side of the core, as its size alone would, and in GaN it picks the dislocation that gathers more Al, but not the one that gathers more Mg. Binding energies in other hosts, and the charge levels, are unchecked. In 15 repeats, a cell with 1.8 times the atoms changed r²SCAN's binding by 0.025 eV (3%) on average, and by up to 0.08 eV (20%) for a charged dopant in GaAs. In 5, a longer line changed it by 0.016 eV (1%) on average. In 29 random cases, two searches from different seeds, one twice as wide and neither with exchanges of atoms, gave main values within 0.05 eV in 25. For a vacancy and an interstitial in SiC they differed by 0.6 and 0.7 eV (19 and 66%). In 6 cases the energy at some charge differed by over 0.1 eV, so the other charges and the levels are less sure. On 67 bindings in 14 semiconductors, r²SCAN in VASP differed by 0.024 eV (2%) on average, and at most by 0.18 eV (43%), for Cu in InP. That leaves out five in which VASP ended in another spin state, and those in which it gave no value. In 58 tests of r²SCAN, PBEsol and RPBE on small cells, these settings gave forces within 0.5% of those at 600 eV with the default cores.", "doubts": ["A charged defect's binding here includes the electrostatic potential of a charged line, which depends on the distance to the other core, and in a real crystal on its screening."], "charge": {"at_the_core": 1, "in_the_perfect_crystal": 1}, "binding_energy_eV": {"r²SCAN": 0.62, "HSE06": 0.62, "dielectric-dependent r²SCAN hybrid": 0.64}, "agreement": "All find attraction. They span 0.02 eV, or 3% of their mean size.", "by_charge": {"+2": {"r²SCAN at the core": "4 As at 2.34–2.39 Å, 1.0 μB, but not stable while the clean core is neutral, so the core itself may hold these carriers", "r²SCAN in the perfect crystal": "not calculated"}, "+1": {"r²SCAN at the core": "4 As at 2.34–2.39 Å, 0.0 μB", "r²SCAN in the perfect crystal": "4 As at 2.39–2.40 Å, 0.0 μB", "binding_eV": {"r²SCAN": 0.62, "HSE06": 0.62}}, "0": {"r²SCAN at the core": "4 As at 2.35–2.47 Å, 1.0 μB, but not stable while the clean core is neutral, so the core itself may hold these carriers", "r²SCAN in the perfect crystal": "leaves electrons in a band"}, "−1": {"r²SCAN at the core": "4 As at 2.34–2.46 Å, 0.0 μB, but not stable while the clean core is neutral, so the core itself may hold these carriers", "r²SCAN in the perfect crystal": "3 As + 3 Al at 2.40–2.96 Å, 0.0 μB, and metastable, as freeing carriers to a band gains 0.19 eV"}, "−3": {"r²SCAN at the core": "changes the other dislocation's bonds, probably by passing carriers to it", "r²SCAN in the perfect crystal": "leaves electrons in a band"}}, "charge_levels": {"about": "Transitions between the charges that count, in eV above the perfect crystal's valence edge, so with no shallow, hydrogen-like ones. HSE06 has only the charges that r²SCAN makes stable, or nearly so, in or near its gap, at the core or in the crystal. The core's are given only within the window in which the clean core stays neutral, as judged by the clean array's bands and by opening or forming a bond to trap two carriers, with like trials of one. Here it's narrowed by a deeper trap, which separate runs found by relaxing a guest's charged form without the guest.", "r²SCAN": {"crystal's_gap": 1.81, "in_the_perfect_crystal": "none found", "window": [0.59, 1.35], "at_the_core": "none found", "binding_eV_with_the_Fermi_level_at_the_window's_ends": [0.62, 0.62]}, "HSE06": {"crystal's_gap": 2.09, "in_the_perfect_crystal": "none found", "window": [0.83, 1.65], "at_the_core": "none found", "binding_eV_with_the_Fermi_level_at_the_window's_ends": [0.62, 0.62]}}, "by_place": {"about": "r²SCAN's binding at each unlike place that it relaxed, with the charge +1 there and in the perfect crystal.", "columns": ["x from the core's middle (Å)", "y", "the clean site's volume (% over the crystal's)", "nearest atoms", "binding (eV)"], "rows": [[1.2, -2.6, -6.2, "4 As at 2.34–2.39 Å", 0.62], [-1.9, -2.7, -5.5, "4 As at 2.32–2.40 Å", 0.44], [2.8, 0.7, 0.1, "4 As at 2.34–2.49 Å", 0.29], [2.2, 0.7, 0.1, "4 As at 2.34–2.47 Å", 0.17], [-2.2, 0.7, -3.4, "4 As at 2.36–2.47 Å", 0.13], [-8.4, 10.7, 0.1, "4 As at 2.39–2.40 Å", 0.04, "between the dislocations"], [1.0, 3.9, 9.2, "4 As at 2.42–2.54 Å", -0.37]]}, "structures_in_r²SCAN": {"about": "Of the main states. Atoms are given in Å from the guest, with z along the line, and at the core y normal to {111}. The crystal's nearest neighbours are 2.46 Å apart. A Löwdin charge depends on its basis, and suits only a comparison of the two places.", "clean_core": {"period_ang": 4.02, "in_8.03_ang_of_line": {"rings_of_3_4_5_or_7_atoms": {"5": 2, "7": 6}, "atoms_without_their_four_usual_neighbours": {"As bonded to 2 Al and 1 As": 2, "As bonded to 3 Al and 1 As": 2}}, "shortest_and_longest_bonds_ang": {"Al–As": [2.38, 2.6], "As–As": [2.46, 2.46]}, "least_and_greatest_bond_angle_deg": [81, 135]}, "at_the_core": {"ang_from_the_core's_middle": 2.9, "side": "the extra half-plane's (compressed)", "clean_site's_Voronoi_volume_percent_over_the_crystal's": -6.2, "clean_site's_neighbours": {"As": 4}, "electron's_potential_energy_at_the_clean_site_over_the_far_atoms'_eV": 0.54, "nearest_atoms": "4 As at 2.34–2.39 Å", "ang_off_its_site": 0.08, "host_atoms_that_moved_over_0.3_bonds": 0, "Lowdin_charge_e": 0.4, "moment_added_to_the_cell_muB": 0.0, "charge_correction_eV": 0.07, "atoms": ["Si 0.00 0.00 0.00", "As -2.13 -0.91 0.32", "As -0.45 2.31 -0.05", "As 1.11 -0.74 1.95", "As 1.10 -0.78 -1.97", "Al -3.17 -0.02 -1.65", "Al 3.32 0.19 1.64", "As -2.59 2.33 -1.29", "Al 1.56 3.33 -0.96", "Al -2.13 -3.33 0.21", "Al -3.15 0.00 2.41", "Al 1.24 -3.20 1.99", "As 2.82 2.57 1.14", "Al 1.25 -3.23 -1.99", "Al -0.01 0.09 -3.99", "Al -0.01 0.09 4.03", "Al 3.31 0.18 -2.33", "As -2.17 -0.92 -3.68"]}, "in_the_perfect_crystal": {"nearest_atoms": "4 As at 2.39–2.40 Å", "ang_off_its_site": 0.0, "host_atoms_that_moved_over_0.3_bonds": 0, "Lowdin_charge_e": 0.41, "moment_added_to_the_cell_muB": 0.0, "charge_correction_eV": 0.07, "atoms": ["Si 0.00 0.00 0.00", "As -2.26 -0.80 0.00", "As 0.00 2.39 0.00", "As 1.13 -0.80 1.96", "As 1.13 -0.80 -1.96", "Al -1.17 3.26 -2.03", "Al -3.47 0.02 -2.03", "Al -3.47 0.02 2.03", "Al 3.49 0.02 1.99", "Al -1.17 3.26 2.03", "Al 3.49 0.02 -1.99", "Al 1.15 -3.30 1.99", "Al 1.15 -3.30 -1.99", "Al -2.29 -3.30 0.00", "Al 2.35 3.26 0.00", "Al -0.03 0.02 -4.02", "Al -0.03 0.02 4.02"]}}, "run_times": ["r²SCAN relaxation of the host alone in the dipole's cell, with a search for lower electronic states, in our DFT code (576 atoms): 31 s on one H100.", "a search of a defect's sites and shapes, with the learned potential PET-MAD, 2 runs (576 atoms): 170 to 206 s each on 16 vCPUs (AMD EPYC, Intel Xeon).", "r²SCAN relaxation of the defect in the dipole's cell, with a search for lower electronic states, in our DFT code, 24 runs (576 atoms): 28 to 252 s each on one H100.", "relaxations with a learned potential, and not DFT, 9 runs (576 atoms): 4 to 8 s each on one shared H100.", "r²SCAN relaxation of the host after the guest has left, in the dipole's cell, with a search for lower electronic states, in our DFT code, 4 runs (576 atoms): 30 to 41 s each on one H100.", "HSE06 single point of the defect in the dipole's cell, with a search for lower electronic states, in our DFT code, 3 runs (576 atoms): 49 to 56 s each on one H100.", "HSE06 single point of the host alone in the dipole's cell, with a search for lower electronic states, in our DFT code (576 atoms): 49 s on one H100.", "r²SCAN relaxation of carriers that the clean core traps, in the dipole's cell, with a search for lower electronic states, in our DFT code, 8 runs (576 atoms): 31 to 216 s each on one H100.", "HSE06 single point of carriers that the clean core traps, in the dipole's cell, with a search for lower electronic states, in our DFT code, 2 runs (576 atoms): 49 to 68 s each on one H100.", "dielectric-dependent r²SCAN hybrid single point of the defect in the dipole's cell, with a search for lower electronic states, in our DFT code (576 atoms): 69 s on one H100.", "dielectric-dependent r²SCAN hybrid single point of the host alone in the dipole's cell, with a search for lower electronic states, in our DFT code (576 atoms): 70 s on one H100.", "r²SCAN relaxation of the host alone in the perfect supercell, with a search for lower electronic states, in our DFT code (576 atoms): 24 s on one H100.", "r²SCAN relaxation of the defect in the perfect supercell, with a search for lower electronic states, in our DFT code, 10 runs (576 atoms): 27 to 70 s each on one H100.", "HSE06 single point of the defect in the perfect supercell, with a search for lower electronic states, in our DFT code, 2 runs (576 atoms): 47 to 50 s each on one H100.", "HSE06 single point of the host alone in the perfect supercell, with a search for lower electronic states, in our DFT code (576 atoms): 50 s on one H100.", "dielectric-dependent r²SCAN hybrid single point of the defect in the perfect supercell, with a search for lower electronic states, in our DFT code (576 atoms): 68 s on one H100.", "dielectric-dependent r²SCAN hybrid single point of the host alone in the perfect supercell, with a search for lower electronic states, in our DFT code (576 atoms): 72 s on one H100."]}